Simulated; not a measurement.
{"formula": "Hf5Al3", "space_group": "P6_3/mcm", "property": "electric field gradients and quadrupole couplings", "method": {"name": "r²SCAN", "program": "dft", "known_error": "In our tests on 74 crystals, none a known magnet or with a U, 83 quadrupole couplings lay typically 10% from the measured ones, but small ones can be far off, and in four salts with nearly degenerate d orbitals Fe's Mössbauer splittings were mostly 1.6 to 3 times too large."}, "notes": ["The gradients are for atoms at rest. Vzz is the tensor's principal value of largest size. A coupling is the size of eQVzz/h, for the isotope's tabulated quadrupole moment Q (Stone, IAEA, INDC(NDS)-0833, 2021). A site's number counts its element's sites in the structure's order.", "Spin–orbit coupling is left out, which can move the gradients at and beside Hf. In our tests it moved some heavy elements' by next to nothing, and Bi's in Bi₂Se₃ by over half.", "The gradients are those of the magnetic state, whose order, uneven filling of the orbitals or slight distortion can give a site a gradient or an asymmetry that the structure's symmetry forbids. Where it makes a site's atoms differ, the largest is given. An NQR line leaves out the hyperfine field of that order, which would split it."], "caution": "Some of these results are doubtful; see the notes after them.", "structure": {"cell": {"a": 8.088, "c": 5.683}, "sites": [["Hf", "4d", "1/3", "2/3", 0], ["Hf", "6g", 0.239, 0, 0.25], ["Al", "6g", 0.6037, 0, 0.25]], "relaxed_in": "r²SCAN", "starting_structure": "a calculated one from the Materials Project"}, "values": {"sites": {"Hf1": {"Vzz_1e21_V_per_m2": null}, "Hf2": {"Vzz_1e21_V_per_m2": -11.8, "asymmetry": 0.42, "isotope": "177Hf", "quadrupole_coupling_size_MHz": 964, "highest_NQR_line_MHz": 203}, "Al": {"Vzz_1e21_V_per_m2": 1.76, "asymmetry": 0.07, "Vzz_axis": "along c", "isotope": "27Al", "quadrupole_coupling_size_MHz": 6.24, "highest_NQR_line_MHz": 1.87}}}, "ground_state": {"method": "r²SCAN", "program": "dft", "energy_above_hull_meV_per_atom": 49, "magnetic_order": "ferromagnetic", "kind_of_order_is_decided_in_this_method": false}, "notes_on_the_results": {"notes": ["In 10²¹ V/m², Vzz comes out as −0.52 (asymmetry 0.00) at Hf1. That isn't given as a value, since it changes much with the k-points.", "By Löwdin's projections, Al's p orbital along the axis of Vzz holds 0.82 electrons, and the two across it 0.90 each on average. These counts move charge from anions to cations, so they compare only between sites with like neighbours, and to about 0.03 electron. In our tests an imbalance of under 0.2 electron followed the gradient poorly.", "At Hf2, a coarser mesh of k-points may change the gradient by up to a quarter, or by 0.04 × 10²¹ V/m² where it is small.", "The remaining notes are on the crystal's structure and ground state.", "Learned potentials relaxed some other structures of this formula and put them higher, and DFT didn't calculate them, so one may still be lower.", "The magnetic order is undecided, since the lowest states are too close to rank with confidence. DFT often gives a metal weak moments that the real one lacks, so this one's may not be real."]}, "run_times": {"this_property": ["r²SCAN single point with electric field gradients, 2 runs (16 atoms, spin-polarised): 35 s (324 k-points) and 62 s (704 k-points) on 16 vCPUs (AMD EPYC).", "r²SCAN single point (16 atoms, 324 k-points, spin-polarised): 42 s on 16 vCPUs (AMD EPYC).", "Together these used 37 vCPU-minutes."]}}